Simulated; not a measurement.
{"formula": "Rb3V2Cl2F5", "space_group": "I4/mmm", "property": "electric field gradients and quadrupole couplings", "method": {"name": "r²SCAN+U (U = 1 eV on V)", "program": "dft", "known_error": "In our tests on 74 crystals, none a known magnet or with a U, 83 quadrupole couplings lay typically 10% from the measured ones, but small ones can be far off, and in four salts with nearly degenerate d orbitals Fe's Mössbauer splittings were mostly 1.6 to 3 times too large."}, "notes": ["The gradients are for atoms at rest. Vzz is the tensor's principal value of largest size. A coupling is the size of eQVzz/h, for the isotope's tabulated quadrupole moment Q (Stone, IAEA, INDC(NDS)-0833, 2021). A site's number counts its element's sites in the structure's order.", "The gradients are those of the magnetic state, whose order, uneven filling of the orbitals or slight distortion can give a site a gradient or an asymmetry that the structure's symmetry forbids. Where it makes a site's atoms differ, the largest is given. An NQR line leaves out the hyperfine field of that order, which would split it.", "The remaining notes are on the crystal's structure and ground state.", "In our tests on five chlorides and bromides, the gap in r²SCAN with a U was up to 1.5 eV too narrow. We have tested no fluoride, whose gap may be several eV too narrow.", "r²SCAN+U can choose the wrong magnetic order, or give one to a crystal that really has none."], "structure": {"cell": {"a": 4.317, "c": 24.092}, "sites": [["Rb", "2a", 0, 0, 0], ["Rb", "4e", 0, 0, 0.1689], ["V", "4e", 0, 0, 0.4141], ["Cl", "4e", 0, 0, 0.3097], ["F", "2b", 0, 0, 0.5], ["F", "8g", 0, 0.5, 0.0837]], "relaxed_in": "r²SCAN+U (U = 1 eV on V)", "starting_structure": "a calculated one from the Alexandria database"}, "values": {"sites": {"Rb1": {"Vzz_1e21_V_per_m2": 0.006, "asymmetry": 0.0, "isotope": "87Rb", "quadrupole_coupling_size_MHz": 0.018, "highest_NQR_line_MHz": 0.009}, "Rb2": {"Vzz_1e21_V_per_m2": 3.86, "asymmetry": 0.0, "isotope": "87Rb", "quadrupole_coupling_size_MHz": 12.5, "highest_NQR_line_MHz": 6.23}, "V": {"Vzz_1e21_V_per_m2": -1.33, "asymmetry": 0.0, "isotope": "51V", "quadrupole_coupling_size_MHz": 1.68, "highest_NQR_line_MHz": 0.359}, "Cl": {"Vzz_1e21_V_per_m2": 6.45, "asymmetry": 0.0, "Vzz_axis": "along c (towards a neighbouring V)", "isotope": "35Cl", "quadrupole_coupling_size_MHz": 12.7, "highest_NQR_line_MHz": 6.37}, "F1": {"Vzz_1e21_V_per_m2": 7.99, "asymmetry": 0.0}, "F2": {"Vzz_1e21_V_per_m2": 8.09, "asymmetry": 0.07}}}, "ground_state": {"method": "r²SCAN+U", "program": "dft", "energy_above_hull_meV_per_atom": 28, "magnetic_order": "antiferromagnetic"}, "notes_on_the_results": {"notes": ["By Löwdin's projections, Cl's p orbital along the axis of Vzz holds 1.84 electrons, and the two across it 1.94 each on average. These counts move charge from anions to cations, so they compare only between sites with like neighbours, and to about 0.03 electron. In our tests an imbalance of under 0.2 electron followed the gradient poorly."]}, "run_times": {"this_property": ["r²SCAN+U single point with electric field gradients (24 atoms, 100 k-points, spin-polarised): 58 s on 16 vCPUs (Intel Xeon).", "r²SCAN+U single point (24 atoms, 100 k-points, spin-polarised): 56 s on 16 vCPUs (Intel Xeon).", "Together these used 30 vCPU-minutes."]}}